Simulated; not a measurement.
{"formula": "AgAuCd2", "space_group": "Fm-3m", "property": "Bader charges", "method": {"name": "r²SCAN, with Bader's analysis of the density", "program": "our DFT code", "known_error": "In our tests on over 100 crystals, our DFT code's and VASP's mean charges of an element differed by 0.01 e in the median, and by about 0.3 e at most, in perchlorates, where our DFT code's match a calculation with all the electrons."}, "notes": ["A Bader charge is not an oxidation state: in a salt it's usually smaller, and in an alloy it also counts how the atoms share the space.", "Our own script averages the atoms' charges, and gives any maximum of the density on a bond between two like atoms of a non-metal or metalloid to those atoms.", "Electrons between the atoms, as in an electride, count as an atom's unless the density has a maximum there.", "The values leave out spin–orbit coupling."], "values": {"mean_charges_e": {"Ag": -0.1, "Au": -0.73, "Cd": 0.42}, "mean_basin_volumes_Å3": {"Ag": 18.4, "Au": 22.5, "Cd": 17.0}}, "structure": {"cell": {"a": 6.691}, "sites": [["Ag", "4a", 0, 0, 0], ["Au", "4b", 0.5, 0.5, 0.5], ["Cd", "8c", 0.25, 0.25, 0.25]], "relaxed_in": "r²SCAN", "starting_structure": "a measured one from the Crystallography Open Database"}, "ground_state": {"method": "r²SCAN", "program": "our DFT code", "energy_above_hull_meV_per_atom": 3, "magnetic_order": "none"}, "run_times": {"this_property": ["Our DFT code, r²SCAN single point with Bader charges (4 atoms, 14×14×14 k-mesh): 8 s on 4 vCPUs (AMD EPYC)."]}}